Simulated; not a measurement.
{"formula": "YbAu4", "space_group": "I4/m", "property": "a calculation that gave no result", "of": {"calculation": "the Boltzmann equation for a magnet"}, "method": {"name": "An attempt at harmonic phonons and their coupling to each spin's electrons by linear response in PBEsol, without spin–orbit coupling, and then at the Boltzmann equation", "program": "dft"}, "notes": ["The remaining notes are on the crystal's structure and ground state.", "r²SCAN binds trivalent Yb too weakly, by about 0.6 eV for each Yb atom beyond its usual error, and divalent YbCl₂ by 0.4, in our tests against measurement. It also puts Yb's filled 4f levels too high, which narrows the gap of a compound of divalent Yb or closes it."], "caution": "The crystal's structure or ground state is in some doubt; see the notes after the results.", "structure": {"cell": {"a": 6.684, "c": 4.267}, "sites": [["Yb", "2a", 0, 0, 0], ["Au", "8h", 0.1981, 0.4064, 0]], "relaxed_in": "r²SCAN", "starting_structure": "a measured one from the Crystallography Open Database"}, "ground_state": {"method": "r²SCAN", "program": "dft", "energy_above_hull_meV_per_atom": 1, "magnetic_order": "antiferromagnetic"}, "notes_on_the_results": {"notes": ["It was stopped before it finished.", "The remaining notes are on the crystal's structure and ground state.", "Its volume ends 5% larger than in the measured structure from which it began, which is beyond the usual error.", "DFT often gives a metal weak moments that the real one lacks, so this one's may not be real.", "Spin–orbit coupling takes the ground state's density of states at the Fermi level from 0.95 to 1.65 per eV per atom. So large a change may come from a sharp peak, and is then unreliable.", "Spin–orbit coupling takes the ground state's largest spin moment from 0.34 to 0.21 μB."]}, "run_times": {"this_calculation": ["PBEsol single point (10 atoms, 60 k-points, spin-polarised): 25 s on 4 vCPUs (Intel Xeon).", "PBEsol single point (10 atoms, 576 k-points, spin-polarised): 45 s on 16 vCPUs (Intel Xeon).", "PBEsol relaxation (10 atoms, 216 k-points, spin-polarised, 6 steps): 78 s on 16 vCPUs (Intel Xeon).", "PBEsol DFPT electron–phonon coupling with its ground state and Boltzmann resistivity, unfinished (10 atoms, 324 k-points, 12-point q-mesh, spin-polarised): 20 h on 60 vCPUs (Intel Xeon).", "Together these used 1201 vCPU-hours."]}}